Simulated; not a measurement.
{"formula": "Zr6PdAl2", "space_group": "P-62m", "property": "plasma frequency and Fermi velocity", "method": {"name": "r²SCAN", "program": "The DFT code and BoltzTraP2 26.3.1", "known_error": "In our tests on 28 metals, its plasma frequencies missed the measured ones by 13% in the median and were mostly too high, most of all in the magnets Fe and FeSn, at 1.7 and 2.6 times the measured."}, "notes": ["BoltzTraP2 interpolated the bands from 266 irreducible k-points. The sums over the Fermi surface are at 300 K, without spin–orbit coupling. The plasma frequency is Drude's, unscreened. All electrons are taken to have one mean free path λ, which isn't calculated. Correlations that make electrons heavier are left out."], "structure": {"cell": {"a": 8.021, "c": 3.378}, "sites": [["Zr", "3f", 0.4024, 0, 0], ["Zr", "3g", 0.7337, 0, 0.5], ["Pd", "1a", 0, 0, 0], ["Al", "2d", "1/3", "2/3", 0.5]], "relaxed_in": "r²SCAN", "starting_structure": "a calculated one from the Alexandria database"}, "values": {"plasma_frequency_eV": 3.79, "rms_fermi_velocity_1e5_m_per_s": 3.44, "resistivity_times_mean_free_path_1e-16_ohm_m2": 12.6, "lowest_plasma_frequency_eV": 2.48, "highest_plasma_frequency_eV": 5.55, "resistivity_times_mean_free_path_along_best_axis_1e-16_ohm_m2": 6.62, "resistivity_times_mean_free_path_along_worst_axis_1e-16_ohm_m2": 22.9}, "ground_state": {"method": "r²SCAN", "program": "dft", "energy_above_hull_meV_per_atom": 22, "magnetic_order": "none"}, "notes_on_the_results": {"notes": ["The plasma frequency is 2.48 eV in the ab plane and 5.55 along c, with a root mean square of 3.79. On their own k-mesh, these sums have 0.97 states per eV and atom at the Fermi level.", "The resistivity times λ is 22.9 × 10⁻¹⁶ Ω m² in the ab plane and 6.62 along c, with a harmonic mean of 12.6."]}, "run_times": {"this_property": ["r²SCAN single point with band energies, 2 runs (9 atoms, 300 k-points): 23 s (bands at 56 k-points) and 30 s (bands at 100 k-points) on 4 vCPUs (AMD EPYC).", "r²SCAN single point with band energies, 3 runs (9 atoms, 300 k-points): from 15 s (bands at 266 k-points) to 19 s (bands at 320 k-points) on 16 vCPUs (AMD EPYC), summing to 50 s.", "BoltzTraP2, band interpolation and Boltzmann transport, 3 runs (9 atoms, 9 bands): from 4 s (56 irreducible k-points) to 4 s (266 irreducible k-points) on 4 vCPUs (AMD EPYC), summing to 12 s.", "Together these used 18 vCPU-minutes."]}}